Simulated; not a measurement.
{"formula": "Cs2TeO3", "space_group": "P321", "property": "refractive index and optical absorption", "method": {"name": "r²SCAN+rVV10 by independent particles, moved to HSE06's gap, without excitons, local fields, phonons or spin–orbit coupling", "program": "dft", "known_error": "In our tests on 54 crystals with direct gaps over 1.2 eV, it missed the refractive index measured below the gap by 3% on average, while Abbe numbers were about a quarter too high, and absorption near the edge was often only half the measured."}, "notes": ["If p, d or f levels of Te form a band edge, spin–orbit coupling mixes them, which can brighten a weak or forbidden transition, though not one that parity forbids, and can shrink the spread between polarisations.", "Coordinates of k are in the reciprocal axes of the conventional cell.", "The remaining notes are on the crystal's structure and ground state.", "The gap in r²SCAN+rVV10 is typically 20 to 30% too narrow, by our tests."], "structure": {"cell": {"a": 6.721, "c": 7.867}, "sites": [["Cs", "1a", 0, 0, 0], ["Cs", "1b", 0, 0, 0.5], ["Cs", "2d", "1/3", "2/3", 0.1342], ["Te", "2d", "1/3", "2/3", 0.6573], ["O", "6g", 0.14, 0.3898, 0.7653]], "relaxed_in": "r²SCAN+rVV10", "starting_structure": "a calculated one from the Materials Project"}, "values": {"refractive_index_at_long_wavelengths": 1.75, "electronic_permittivity": 3.07, "refractive_index_at_589_nm": 1.79, "refractive_index_at_589_nm_by_polarisation": {"across c": 1.81, "along c": 1.73}, "birefringence_at_long_wavelengths": 0.074, "birefringence_at_589_nm": 0.084, "abbe_number": 31, "onset_of_direct_absorption_at_1_per_μm_eV": 4.86, "onset_above_band_gap_eV": 0.17, "onset_of_direct_absorption_at_10_per_μm_eV": 4.9, "direct_absorption_at_589_nm_per_μm": 0, "efficiency_of_an_ideal_solar_cell_0.5_μm_thick_by_direct_absorption_percent": 0.0}, "ground_state": {"method": "r²SCAN+rVV10", "program": "dft", "energy_above_hull_meV_per_atom": 0, "magnetic_order": "none"}, "notes_on_the_results": {"notes": ["Every transition is moved up by 0.88 eV, which makes the least direct gap 4.86 eV, as in HSE06. The band gap in HSE06 is 4.69 eV, and without phonons nothing is absorbed between the two.", "The transition across r²SCAN+rVV10's least direct gap, at a point near k = (0.36, 0.24, 0.46), is weak: its Kane energy 2|p|²/m is 0.22 eV, as a mean over polarisations (0.33 across c and 0.00 along c). The first transition at that point whose mean Kane energy is 1 eV or more lies 1.90 eV higher. But absorption is strong just above that gap, so the transition across the least direct gap doesn't describe the edge.", "Some polarisation reaches 1 per μm at 4.86 eV, and at 4.96 eV all of them do, a spread of 0.09 eV. By axis, it is first reached at 4.86 eV across c and 4.96 eV along c.", "Up to 12 eV, the mean ε₂, smoothed, has 5 peaks, of which the lowest in energy and the most prominent are 1.9 at 5.4 eV, 2.6 at 7.2 eV, 3.4 at 8.3 eV and 3.0 at 9.1 eV.", "The onsets share the error of HSE06's gap. In our tests on crystals other than halides to which it gave 4 to 6 eV, HSE06 missed 14 measured band gaps by 0.4 eV on average, nearly always too narrow, and 28 edges of absorption by as much, either way."]}, "run_times": {"this_property": ["HSE06 single point with band energies (12 atoms, 18 k-points, bands at 5 k-points): 26 s on 16 vCPUs (AMD EPYC).", "r²SCAN+rVV10 single point with independent-particle optics, 2 runs (12 atoms, 72 k-points): 53 s (1 k-point for the optics, 29 empty bands) and 4.4 min (56 empty bands) on 4 vCPUs.", "Together these used 28 vCPU-minutes."]}}